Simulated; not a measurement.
{"material": "amorphous Ga₀.₉Sc₀.₁O₁.₅ on GaN", "family": "amorphous insulators on GaN and silicon carbide", "design": {"channel": "GaN", "host": "Ga", "guest": "Sc", "share": 0.1, "nitrogen": 0}, "what": "one periodic stack of amorphous Ga₀.₉Sc₀.₁O₁.₅ and GaN(0001), with two interfaces", "formula": "Ga165Sc5H18N120O84", "method": "Quenched from the melt with the learned potential PET-MAD, and partly relaxed in r²SCAN with the channel's inner planes held. The barriers use this stack's line-up, HSE06 edges for the channel, and dielectric-dependent PBE0 edges for the vibrating glass. The channel is two mirrored halves, whose backs are capped with hydrogen and face each other across a gap.", "check_against_measurements": {"summary": "Barriers for holes were compared with 18 photoemission values from three groups, mostly of simple oxides on GaN. A change of insulator within one group's values was 0.63 eV off, against 1.03 eV for predicting no change, but among the metal oxides alone it was hardly better than predicting no change. Barriers for electrons failed the same check (1.6 eV off, no better than no change), and oxynitrides, the interface's own dipole and the other properties are unchecked.", "properties": {"barrier for holes": {"bar": "missed, with an error in a change of 0.63 eV, where 0.5 was allowed and predicting no change gives 1.03", "least_change_taken_as_resolved": "0.65 eV"}}, "failed": {"barrier for electrons": "an error in a change of 1.63 eV, against a bar of 0.50 and 1.60 for predicting no change"}}, "known_limit": "Against 12 measured cases on GaN and SiC, ten of this method's conduction edges were within about 0.8 eV, as often high as low. MgO's was about 3 eV too low, and that of an oxide of Al and Ti 1.5 eV too high. So a change in the barrier for electrons between insulators was no better than predicting none.", "caveats": ["By our own rule, a cell is partly crystallised if its cations' strongest Bragg peak is over half a perfect crystal's. Glassy ones have 0.15 to 0.4 of it, and some lie between.", "The hybrid's gaps of these glasses can miss those of real films by about 2 eV either way. Silica's is 9.9 eV against a measured 8.9 (Afanas'ev and Stesmans, 2000), and MgO's barriers on GaN are 2.3 eV for holes and 0.1 for electrons, against a measured 1.2 and 2.8 (Supardan and colleagues, 2019)."], "against_photoemission": "This very pair wasn't compared. In the check's Ga₂O₃ on GaN, the insulator's conduction edge over the channel's valence edge is 0.38 eV below one group's measured value, and the barrier for holes is within 0.1 eV of one group's measured value. This design may miss by another amount.", "quench_ps": 13.8, "partly_crystallised": false, "strongest_bragg_peak_of_the_cations": 0.25, "barriers_ev": {"electrons": -0.019, "holes": 1.732}, "r2scan_gap_at_one_k_point_ev": 2.04, "largest_force_left_ev_angstrom": 0.128, "structure_from_learned_potential": {"lattice_angstrom": [[9.567, 5.524, 0.0], [-9.567, 5.524, 0.0], [0.0, 0.0, 45.958]], "sites_fractional": [["Ga", 0.9941, 0.4933, 0.6118], ["Ga", 0.1618, 0.8291, 0.6108], ["Ga", 0.9926, 0.9973, 0.6105], ["Ga", 0.162, 0.3295, 0.6088], ["Ga", 0.3272, 0.665, 0.6089], ["Ga", 0.3232, 0.1609, 0.6132], ["Ga", 0.4924, 0.4955, 0.6107], ["Ga", 0.6589, 0.8262, 0.61], ["Ga", 0.4957, 0.9922, 0.6072], ["Ga", 0.6578, 0.3296, 0.6112], ["Ga", 0.8308, 0.6625, 0.6109], ["Ga", 0.8275, 0.1646, 0.6094], ["N", 0.1578, 0.6611, 0.5963], ["N", 0.3274, 0.9978, 0.5973], ["N", 0.161, 0.1621, 0.5966], ["N", 0.3283, 0.4973, 0.5963], ["N", 0.4954, 0.8252, 0.5945], ["N", 0.4895, 0.3271, 0.5975], ["N", 0.662, 0.6598, 0.597], ["N", 0.8256, 0.9957, 0.5964], ["N", 0.6611, 0.1655, 0.5961], ["N", 0.8277, 0.4926, 0.597], ["N", 0.9969, 0.8329, 0.597], ["N", 0.9958, 0.3305, 0.5965], ["Ga", 0.1651, 0.6658, 0.5541], ["Ga", 0.3319, 0.0002, 0.5544], ["Ga", 0.1665, 0.1658, 0.5542], ["Ga", 0.3333, 0.5, 0.5539], ["Ga", 0.4999, 0.832, 0.553], ["Ga", 0.4983, 0.3321, 0.5547], ["Ga", 0.6662, 0.6656, 0.5544], ["Ga", 0.8324, 0.9994, 0.5541], ["Ga", 0.6664, 0.1674, 0.5538], ["Ga", 0.8328, 0.4988, 0.5545], ["Ga", 0.9997, 0.8334, 0.5544], ["Ga", 0.9995, 0.3336, 0.554], ["N", 0.0, 0.5, 0.5401], ["N", 0.1667, 0.8333, 0.5401], ["N", 0.0, 0.0, 0.5401], ["N", 0.1667, 0.3333, 0.5401], ["N", 0.3333, 0.6667, 0.5401], ["N", 0.3333, 0.1667, 0.5401], ["N", 0.5, 0.5, 0.5401], ["N", 0.6667, 0.8333, 0.5401], ["N", 0.5, 0.0, 0.5401], ["N", 0.6667, 0.3333, 0.5401], ["N", 0.8333, 0.6667, 0.5401], ["N", 0.8333, 0.1667, 0.5401], ["Ga", 0.0, 0.5, 0.4975], ["Ga", 0.1667, 0.8333, 0.4975], ["Ga", 0.0, 0.0, 0.4975], ["Ga", 0.1667, 0.3333, 0.4975], ["Ga", 0.3333, 0.6667, 0.4975], ["Ga", 0.3333, 0.1667, 0.4975], ["Ga", 0.5, 0.5, 0.4975], ["Ga", 0.6667, 0.8333, 0.4975], ["Ga", 0.5, 0.0, 0.4975], ["Ga", 0.6667, 0.3333, 0.4975], ["Ga", 0.8333, 0.6667, 0.4975], ["Ga", 0.8333, 0.1667, 0.4975], ["N", 0.1667, 0.6667, 0.4836], ["N", 0.3333, 1.0, 0.4836], ["N", 0.1667, 0.1667, 0.4836], ["N", 0.3333, 0.5, 0.4836], ["N", 0.5, 0.8333, 0.4836], ["N", 0.5, 0.3333, 0.4836], ["N", 0.6667, 0.6667, 0.4836], ["N", 0.8333, 1.0, 0.4836], ["N", 0.6667, 0.1667, 0.4836], ["N", 0.8333, 0.5, 0.4836], ["N", 0.0, 0.8333, 0.4836], ["N", 1.0, 0.3333, 0.4836], ["Ga", 0.1667, 0.6667, 0.441], ["Ga", 0.3333, 1.0, 0.441], ["Ga", 0.1667, 0.1667, 0.441], ["Ga", 0.3333, 0.5, 0.441], ["Ga", 0.5, 0.8333, 0.441], ["Ga", 0.5, 0.3333, 0.441], ["Ga", 0.6667, 0.6667, 0.441], ["Ga", 0.8333, 1.0, 0.441], ["Ga", 0.6667, 0.1667, 0.441], ["Ga", 0.8333, 0.5, 0.441], ["Ga", 0.0, 0.8333, 0.441], ["Ga", 1.0, 0.3333, 0.441], ["N", 0.0, 0.5, 0.427], ["N", 0.1667, 0.8333, 0.427], ["N", 0.0, 0.0, 0.427], ["N", 0.1667, 0.3333, 0.427], ["N", 0.3333, 0.6667, 0.427], ["N", 0.3333, 0.1667, 0.427], ["N", 0.5, 0.5, 0.427], ["N", 0.6667, 0.8333, 0.427], ["N", 0.5, 0.0, 0.427], ["N", 0.6667, 0.3333, 0.427], ["N", 0.8333, 0.6667, 0.427], ["N", 0.8333, 0.1667, 0.427], ["Ga", 0.0, 0.5, 0.3845], ["Ga", 0.1667, 0.8333, 0.3845], ["Ga", 0.0, 0.0, 0.3845], ["Ga", 0.1667, 0.3333, 0.3845], ["Ga", 0.3333, 0.6667, 0.3845], ["Ga", 0.3333, 0.1667, 0.3845], ["Ga", 0.5, 0.5, 0.3845], ["Ga", 0.6667, 0.8333, 0.3845], ["Ga", 0.5, 0.0, 0.3845], ["Ga", 0.6667, 0.3333, 0.3845], ["Ga", 0.8333, 0.6667, 0.3845], ["Ga", 0.8333, 0.1667, 0.3845], ["N", 0.1667, 0.6667, 0.3705], ["N", 0.3333, 1.0, 0.3705], ["N", 0.1667, 0.1667, 0.3705], ["N", 0.3333, 0.5, 0.3705], ["N", 0.5, 0.8333, 0.3705], ["N", 0.5, 0.3333, 0.3705], ["N", 0.6667, 0.6667, 0.3705], ["N", 0.8333, 1.0, 0.3705], ["N", 0.6667, 0.1667, 0.3705], ["N", 0.8333, 0.5, 0.3705], ["N", 0.0, 0.8333, 0.3705], ["N", 1.0, 0.3333, 0.3705], ["H", 0.3333, 1.0, 0.3483], ["H", 0.1667, 0.1667, 0.3483], ["H", 0.3333, 0.5, 0.3483], ["H", 0.5, 0.8333, 0.3483], ["H", 0.6667, 0.6667, 0.3483], ["H", 0.6667, 0.1667, 0.3483], ["H", 0.8333, 0.5, 0.3483], ["H", 0.0, 0.8333, 0.3483], ["H", 1.0, 0.3333, 0.3483], ["Ga", 0.0072, 0.5034, 0.9997], ["Ga", 0.1736, 0.832, 0.998], ["Ga", 0.0053, 0.9951, 0.0035], ["Ga", 0.169, 0.3293, 0.9992], ["Ga", 0.3385, 0.6605, 0.0003], ["Ga", 0.3377, 0.1707, 0.9976], ["Ga", 0.5064, 0.497, 0.9987], ["Ga", 0.6764, 0.8348, 0.9983], ["Ga", 0.5024, 0.9949, 0.9986], ["Ga", 0.6727, 0.3293, 0.0007], ["Ga", 0.8376, 0.665, 0.0007], ["Ga", 0.8384, 0.1678, 0.0011], ["N", 0.1736, 0.6665, 0.014], ["N", 0.338, 0.002, 0.0118], ["N", 0.1712, 0.1662, 0.0146], ["N", 0.338, 0.4936, 0.0135], ["N", 0.5063, 0.8304, 0.0132], ["N", 0.5054, 0.3307, 0.0138], ["N", 0.6703, 0.667, 0.0133], ["N", 0.8385, 0.0007, 0.0145], ["N", 0.6667, 0.1601, 0.0142], ["N", 0.839, 0.4994, 0.0143], ["N", 0.006, 0.8264, 0.0148], ["N", 0.0049, 0.3354, 0.0137], ["Ga", 0.1674, 0.6669, 0.0561], ["Ga", 0.3339, 0.0006, 0.0552], ["Ga", 0.1682, 0.1675, 0.0565], ["Ga", 0.3341, 0.4989, 0.056], ["Ga", 0.5012, 0.8331, 0.0558], ["Ga", 0.5002, 0.3327, 0.0559], ["Ga", 0.6667, 0.6668, 0.0559], ["Ga", 0.8333, 0.9998, 0.0567], ["Ga", 0.666, 0.1655, 0.0564], ["Ga", 0.8343, 0.5001, 0.0564], ["Ga", 0.0011, 0.8315, 0.0568], ["Ga", 0.0011, 0.3341, 0.0562], ["N", 0.0, 0.5, 0.0704], ["N", 0.1667, 0.8333, 0.0704], ["N", 0.0, 0.0, 0.0704], ["N", 0.1667, 0.3333, 0.0704], ["N", 0.3333, 0.6667, 0.0704], ["N", 0.3333, 0.1667, 0.0704], ["N", 0.5, 0.5, 0.0704], ["N", 0.6667, 0.8333, 0.0704], ["N", 0.5, 0.0, 0.0704], ["N", 0.6667, 0.3333, 0.0704], ["N", 0.8333, 0.6667, 0.0704], ["N", 0.8333, 0.1667, 0.0704], ["Ga", 0.0, 0.5, 0.113], ["Ga", 0.1667, 0.8333, 0.113], ["Ga", 0.0, 0.0, 0.113], ["Ga", 0.1667, 0.3333, 0.113], ["Ga", 0.3333, 0.6667, 0.113], ["Ga", 0.3333, 0.1667, 0.113], ["Ga", 0.5, 0.5, 0.113], ["Ga", 0.6667, 0.8333, 0.113], ["Ga", 0.5, 0.0, 0.113], ["Ga", 0.6667, 0.3333, 0.113], ["Ga", 0.8333, 0.6667, 0.113], ["Ga", 0.8333, 0.1667, 0.113], ["N", 0.1667, 0.6667, 0.127], ["N", 0.3333, 1.0, 0.127], ["N", 0.1667, 0.1667, 0.127], ["N", 0.3333, 0.5, 0.127], ["N", 0.5, 0.8333, 0.127], ["N", 0.5, 0.3333, 0.127], ["N", 0.6667, 0.6667, 0.127], ["N", 0.8333, 1.0, 0.127], ["N", 0.6667, 0.1667, 0.127], ["N", 0.8333, 0.5, 0.127], ["N", 0.0, 0.8333, 0.127], ["N", 1.0, 0.3333, 0.127], ["Ga", 0.1667, 0.6667, 0.1695], ["Ga", 0.3333, 1.0, 0.1695], ["Ga", 0.1667, 0.1667, 0.1695], ["Ga", 0.3333, 0.5, 0.1695], ["Ga", 0.5, 0.8333, 0.1695], ["Ga", 0.5, 0.3333, 0.1695], ["Ga", 0.6667, 0.6667, 0.1695], ["Ga", 0.8333, 1.0, 0.1695], ["Ga", 0.6667, 0.1667, 0.1695], ["Ga", 0.8333, 0.5, 0.1695], ["Ga", 0.0, 0.8333, 0.1695], ["Ga", 1.0, 0.3333, 0.1695], ["N", 0.0, 0.5, 0.1835], ["N", 0.1667, 0.8333, 0.1835], ["N", 0.0, 0.0, 0.1835], ["N", 0.1667, 0.3333, 0.1835], ["N", 0.3333, 0.6667, 0.1835], ["N", 0.3333, 0.1667, 0.1835], ["N", 0.5, 0.5, 0.1835], ["N", 0.6667, 0.8333, 0.1835], ["N", 0.5, 0.0, 0.1835], ["N", 0.6667, 0.3333, 0.1835], ["N", 0.8333, 0.6667, 0.1835], ["N", 0.8333, 0.1667, 0.1835], ["Ga", 0.0, 0.5, 0.2261], ["Ga", 0.1667, 0.8333, 0.2261], ["Ga", 0.0, 0.0, 0.2261], ["Ga", 0.1667, 0.3333, 0.2261], ["Ga", 0.3333, 0.6667, 0.2261], ["Ga", 0.3333, 0.1667, 0.2261], ["Ga", 0.5, 0.5, 0.2261], ["Ga", 0.6667, 0.8333, 0.2261], ["Ga", 0.5, 0.0, 0.2261], ["Ga", 0.6667, 0.3333, 0.2261], ["Ga", 0.8333, 0.6667, 0.2261], ["Ga", 0.8333, 0.1667, 0.2261], ["N", 0.1667, 0.6667, 0.24], ["N", 0.3333, 1.0, 0.24], ["N", 0.1667, 0.1667, 0.24], ["N", 0.3333, 0.5, 0.24], ["N", 0.5, 0.8333, 0.24], ["N", 0.5, 0.3333, 0.24], ["N", 0.6667, 0.6667, 0.24], ["N", 0.8333, 1.0, 0.24], ["N", 0.6667, 0.1667, 0.24], ["N", 0.8333, 0.5, 0.24], ["N", 0.0, 0.8333, 0.24], ["N", 1.0, 0.3333, 0.24], ["H", 0.3333, 1.0, 0.2622], ["H", 0.1667, 0.1667, 0.2622], ["H", 0.3333, 0.5, 0.2622], ["H", 0.5, 0.8333, 0.2622], ["H", 0.6667, 0.6667, 0.2622], ["H", 0.6667, 0.1667, 0.2622], ["H", 0.8333, 0.5, 0.2622], ["H", 0.0, 0.8333, 0.2622], ["H", 1.0, 0.3333, 0.2622], ["Sc", 0.6261, 0.1336, 0.6732], ["O", 0.9872, 0.7666, 0.9127], ["Ga", 0.8275, 0.7142, 0.717], ["O", 0.4413, 0.6337, 0.6965], ["Ga", 0.1677, 0.3285, 0.7342], ["Ga", 0.9626, 0.3326, 0.6786], ["O", 0.502, 0.964, 0.6456], ["O", 0.8209, 0.1701, 0.6497], ["O", 0.8354, 0.4648, 0.9157], ["O", 0.4718, 0.4876, 0.6517], ["O", 0.721, 0.3787, 0.8132], ["O", 0.2337, 0.212, 0.9075], ["O", 0.8493, 0.6539, 0.6495], ["Ga", 0.4052, 0.1687, 0.8611], ["O", 0.7946, 0.8508, 0.7014], ["O", 0.1989, 0.207, 0.709], ["Ga", 0.9912, 0.2939, 0.8755], ["O", 0.4741, 0.6419, 0.8624], ["O", 0.0779, 0.6759, 0.8494], ["Ga", 0.4037, 0.3497, 0.9307], ["O", 0.4448, 0.9807, 0.775], ["Ga", 0.3449, 0.4556, 0.854], ["O", 0.886, 0.6468, 0.8021], ["Ga", 0.7966, 0.0644, 0.7237], ["O", 0.6686, 0.5782, 0.6959], ["Ga", 0.0, 0.8292, 0.7914], ["O", 0.2768, 0.1486, 0.6537], ["O", 0.994, 0.489, 0.6536], ["Sc", 0.1988, 0.4849, 0.9305], ["O", 0.0048, 0.3425, 0.9136], ["O", 0.8261, 0.1749, 0.961], ["O", 0.509, 0.9626, 0.958], ["Sc", 0.1895, 0.5771, 0.8349], ["O", 0.3396, 0.6421, 0.9606], ["O", 0.5613, 0.979, 0.8472], ["O", 0.7815, 0.5477, 0.8616], ["O", 0.7281, 0.1002, 0.9077], ["O", 0.0112, 0.1411, 0.8604], ["O", 0.5336, 0.4851, 0.9594], ["O", 0.1397, 0.4617, 0.7523], ["O", 0.7959, 0.3063, 0.6979], ["O", 0.8961, 0.9154, 0.8019], ["O", 0.3058, 0.4818, 0.815], ["Ga", 0.3653, 0.7979, 0.7807], ["Ga", 0.8549, 0.7136, 0.8833], ["O", 0.7243, 0.8704, 0.9581], ["O", 0.4203, 0.6884, 0.761], ["Ga", 0.1432, 0.8034, 0.7265], ["O", 0.3788, 0.4952, 0.9127], ["O", 0.6795, 0.8281, 0.65], ["Ga", 0.127, 0.8583, 0.8486], ["O", 0.3617, 0.423, 0.7486], ["Ga", 0.0914, 0.0624, 0.8855], ["Ga", 0.5345, 0.6642, 0.9023], ["Ga", 0.3434, 0.8418, 0.669], ["O", 0.7202, 0.7095, 0.9083], ["Ga", 0.5735, 0.4195, 0.6739], ["Ga", 0.0618, 0.6761, 0.9336], ["O", 0.2002, 0.8148, 0.9585], ["Ga", 0.048, 0.5358, 0.7708], ["O", 0.3237, 0.6656, 0.649], ["Ga", 0.6892, 0.0086, 0.9429], ["O", 0.4464, 0.1666, 0.8199], ["O", 0.6723, 0.9984, 0.6944], ["O", 0.2352, 0.0218, 0.8697], ["O", 0.8263, 0.207, 0.7509], ["Ga", 0.9979, 0.6576, 0.6667], ["Ga", 0.1381, 0.0617, 0.7402], ["Ga", 0.4293, 0.5483, 0.7842], ["Ga", 0.5368, 0.7945, 0.8355], ["O", 0.9498, 0.1602, 0.6953], ["O", 0.9695, 0.0105, 0.9159], ["Ga", 0.8763, 0.9878, 0.8387], ["O", 0.8286, 0.1124, 0.815], ["O", 0.1654, 0.336, 0.6497], ["Ga", 0.3337, 0.1104, 0.6895], ["Ga", 0.4507, 0.3196, 0.7425], ["O", 0.168, 0.8074, 0.6512], ["Ga", 0.3102, 0.5096, 0.6682], ["O", 0.3133, 0.1478, 0.7601], ["O", 0.1815, 0.9734, 0.7095], ["O", 0.1729, 0.9224, 0.8096], ["O", 0.4313, 0.3495, 0.8523], ["O", 0.8852, 0.5017, 0.754], ["Sc", 0.2952, 0.6201, 0.7258], ["Ga", 0.7737, 0.3307, 0.7364], ["Ga", 0.3431, 0.0509, 0.7899], ["O", 0.2115, 0.6716, 0.9145], ["Ga", 0.8935, 0.1218, 0.7784], ["O", 0.7727, 0.9592, 0.7566], ["O", 0.5888, 0.224, 0.8676], ["Ga", 0.6975, 0.4905, 0.9431], ["O", 0.4692, 0.2884, 0.7026], ["O", 0.3196, 0.1951, 0.9581], ["O", 0.0171, 0.5084, 0.9583], ["O", 0.7075, 0.3437, 0.9615], ["O", 0.8347, 0.6666, 0.9598], ["O", 0.861, 0.3285, 0.8567], ["Ga", 0.8754, 0.8418, 0.9392], ["Ga", 0.7414, 0.5175, 0.7758], ["Ga", 0.8151, 0.9978, 0.6689], ["O", 0.5535, 0.4733, 0.7906], ["O", 0.1835, 0.7224, 0.7604], ["O", 0.518, 0.8225, 0.9103], ["O", 0.0382, 0.8724, 0.7528], ["O", 0.0261, 0.9752, 0.9649], ["O", 0.9741, 0.6868, 0.706], ["Ga", 0.8965, 0.5274, 0.8323], ["O", 0.162, 0.439, 0.698], ["Ga", 0.3592, 0.7971, 0.9402], ["O", 0.3544, 0.7512, 0.8195], ["Ga", 0.6219, 0.7144, 0.6835], ["Sc", 0.6962, 0.1855, 0.8329], ["Ga", 0.8665, 0.3404, 0.9399], ["Ga", 0.5471, 0.3648, 0.8206], ["Ga", 0.6316, 0.9616, 0.8828], ["O", 0.0224, 0.4888, 0.809], ["O", 0.571, 0.393, 0.9112], ["O", 0.1749, 0.4372, 0.8654], ["O", 0.4337, 0.0231, 0.6903], ["Ga", 0.7327, 0.8057, 0.778], ["O", 0.9673, 0.873, 0.8589], ["O", 0.2528, 0.7495, 0.7036], ["Ga", 0.125, 0.1722, 0.671], ["O", 0.6271, 0.3501, 0.7519], ["O", 0.5887, 0.7278, 0.8031], ["O", 0.1566, 0.3138, 0.9588], ["Ga", 0.1293, 0.1396, 0.9434], ["O", 0.7508, 0.6762, 0.7548], ["O", 0.9816, 0.024, 0.6505], ["O", 0.6195, 0.3085, 0.6512], ["O", 0.0566, 0.1639, 0.7574], ["Ga", 0.7048, 0.388, 0.8868], ["O", 0.7142, 0.8777, 0.8588]]}, "structure_after_r2scan": {"lattice_angstrom": [[9.567, 5.524, 0.0], [-9.567, 5.524, 0.0], [0.0, 0.0, 45.958]], "sites_fractional": [["Ga", 0.9956, 0.4971, 0.6119], ["Ga", 0.1632, 0.8327, 0.6109], ["Ga", 0.9934, 0.0005, 0.6108], ["Ga", 0.163, 0.3329, 0.6091], ["Ga", 0.3286, 0.6685, 0.6093], ["Ga", 0.324, 0.1642, 0.6132], ["Ga", 0.4931, 0.4986, 0.6108], ["Ga", 0.6602, 0.8294, 0.6101], ["Ga", 0.4972, 0.9958, 0.6074], ["Ga", 0.6586, 0.333, 0.6112], ["Ga", 0.8319, 0.6654, 0.6111], ["Ga", 0.8282, 0.1678, 0.6094], ["N", 0.1594, 0.6646, 0.5964], ["N", 0.3288, 0.0012, 0.5974], ["N", 0.1616, 0.1653, 0.5967], ["N", 0.3292, 0.5006, 0.5964], ["N", 0.4966, 0.8283, 0.5946], ["N", 0.4903, 0.3303, 0.5975], ["N", 0.6631, 0.6628, 0.5972], ["N", 0.8267, 0.9989, 0.5965], ["N", 0.6621, 0.1689, 0.5962], ["N", 0.8289, 0.4956, 0.5971], ["N", 0.998, 0.8361, 0.5972], ["N", 0.9968, 0.3337, 0.5966], ["Ga", 0.1652, 0.666, 0.5541], ["Ga", 0.3319, 0.0004, 0.5544], ["Ga", 0.1665, 0.166, 0.5542], ["Ga", 0.3333, 0.5003, 0.5539], ["Ga", 0.5, 0.8321, 0.5531], ["Ga", 0.4984, 0.3324, 0.5547], ["Ga", 0.6663, 0.6658, 0.5545], ["Ga", 0.8325, 0.9996, 0.5541], ["Ga", 0.6665, 0.1677, 0.5538], ["Ga", 0.8329, 0.499, 0.5545], ["Ga", 0.9998, 0.8336, 0.5545], ["Ga", 0.9996, 0.334, 0.554], ["N", 0.0, 0.5, 0.5401], ["N", 0.1667, 0.8333, 0.5401], ["N", 0.0, 0.0, 0.5401], ["N", 0.1667, 0.3333, 0.5401], ["N", 0.3333, 0.6667, 0.5401], ["N", 0.3333, 0.1667, 0.5401], ["N", 0.5, 0.5, 0.5401], ["N", 0.6667, 0.8333, 0.5401], ["N", 0.5, 0.0, 0.5401], ["N", 0.6667, 0.3333, 0.5401], ["N", 0.8333, 0.6667, 0.5401], ["N", 0.8333, 0.1667, 0.5401], ["Ga", 0.0, 0.5, 0.4975], ["Ga", 0.1667, 0.8333, 0.4975], ["Ga", 0.0, 0.0, 0.4975], ["Ga", 0.1667, 0.3333, 0.4975], ["Ga", 0.3333, 0.6667, 0.4975], ["Ga", 0.3333, 0.1667, 0.4975], ["Ga", 0.5, 0.5, 0.4975], ["Ga", 0.6667, 0.8333, 0.4975], ["Ga", 0.5, 0.0, 0.4975], ["Ga", 0.6667, 0.3333, 0.4975], ["Ga", 0.8333, 0.6667, 0.4975], ["Ga", 0.8333, 0.1667, 0.4975], ["N", 0.1667, 0.6667, 0.4836], ["N", 0.3333, 1.0, 0.4836], ["N", 0.1667, 0.1667, 0.4836], ["N", 0.3333, 0.5, 0.4836], ["N", 0.5, 0.8333, 0.4836], ["N", 0.5, 0.3333, 0.4836], ["N", 0.6667, 0.6667, 0.4836], ["N", 0.8333, 1.0, 0.4836], ["N", 0.6667, 0.1667, 0.4836], ["N", 0.8333, 0.5, 0.4836], ["N", 0.0, 0.8333, 0.4836], ["N", 1.0, 0.3333, 0.4836], ["Ga", 0.1667, 0.6667, 0.441], ["Ga", 0.3333, 1.0, 0.441], ["Ga", 0.1667, 0.1667, 0.441], ["Ga", 0.3333, 0.5, 0.441], ["Ga", 0.5, 0.8333, 0.441], ["Ga", 0.5, 0.3333, 0.441], ["Ga", 0.6667, 0.6667, 0.441], ["Ga", 0.8333, 1.0, 0.441], ["Ga", 0.6667, 0.1667, 0.441], ["Ga", 0.8333, 0.5, 0.441], ["Ga", 0.0, 0.8333, 0.441], ["Ga", 1.0, 0.3333, 0.441], ["N", 0.0, 0.5, 0.427], ["N", 0.1667, 0.8333, 0.427], ["N", 0.0, 0.0, 0.427], ["N", 0.1667, 0.3333, 0.427], ["N", 0.3333, 0.6667, 0.427], ["N", 0.3333, 0.1667, 0.427], ["N", 0.5, 0.5, 0.427], ["N", 0.6667, 0.8333, 0.427], ["N", 0.5, 0.0, 0.427], ["N", 0.6667, 0.3333, 0.427], ["N", 0.8333, 0.6667, 0.427], ["N", 0.8333, 0.1667, 0.427], ["Ga", 0.0, 0.5, 0.3845], ["Ga", 0.1667, 0.8333, 0.3845], ["Ga", 0.0, 0.0, 0.3845], ["Ga", 0.1667, 0.3333, 0.3845], ["Ga", 0.3333, 0.6667, 0.3845], ["Ga", 0.3333, 0.1667, 0.3845], ["Ga", 0.5, 0.5, 0.3845], ["Ga", 0.6667, 0.8333, 0.3845], ["Ga", 0.5, 0.0, 0.3845], ["Ga", 0.6667, 0.3333, 0.3845], ["Ga", 0.8333, 0.6667, 0.3845], ["Ga", 0.8333, 0.1667, 0.3845], ["N", 0.1667, 0.6667, 0.3705], ["N", 0.3333, 1.0, 0.3705], ["N", 0.1667, 0.1667, 0.3705], ["N", 0.3333, 0.5, 0.3705], ["N", 0.5, 0.8333, 0.3705], ["N", 0.5, 0.3333, 0.3705], ["N", 0.6667, 0.6667, 0.3705], ["N", 0.8333, 1.0, 0.3705], ["N", 0.6667, 0.1667, 0.3705], ["N", 0.8333, 0.5, 0.3705], ["N", 0.0, 0.8333, 0.3705], ["N", 1.0, 0.3333, 0.3705], ["H", 0.3333, 1.0, 0.3483], ["H", 0.1667, 0.1667, 0.3483], ["H", 0.3333, 0.5, 0.3483], ["H", 0.5, 0.8333, 0.3483], ["H", 0.6667, 0.6667, 0.3483], ["H", 0.6667, 0.1667, 0.3483], ["H", 0.8333, 0.5, 0.3483], ["H", 0.0, 0.8333, 0.3483], ["H", 1.0, 0.3333, 0.3483], ["Ga", 0.0078, 0.507, 0.0], ["Ga", 0.1739, 0.8352, 0.9984], ["Ga", 0.006, 0.9986, 0.0037], ["Ga", 0.1695, 0.3328, 0.9997], ["Ga", 0.3389, 0.6637, 0.0006], ["Ga", 0.3382, 0.174, 0.9978], ["Ga", 0.5071, 0.4999, 0.9993], ["Ga", 0.6769, 0.838, 0.9987], ["Ga", 0.5032, 0.9981, 0.999], ["Ga", 0.6733, 0.3324, 0.0012], ["Ga", 0.8382, 0.6684, 0.0011], ["Ga", 0.8392, 0.171, 0.0014], ["N", 0.1744, 0.6697, 0.0142], ["N", 0.3386, 0.0051, 0.0119], ["N", 0.1719, 0.1693, 0.0147], ["N", 0.3386, 0.4968, 0.0136], ["N", 0.5068, 0.8332, 0.0133], ["N", 0.5059, 0.3332, 0.0139], ["N", 0.6711, 0.6703, 0.0135], ["N", 0.8393, 0.0038, 0.0146], ["N", 0.6677, 0.1632, 0.0143], ["N", 0.8396, 0.5027, 0.0145], ["N", 0.0066, 0.83, 0.0149], ["N", 0.0055, 0.3388, 0.0138], ["Ga", 0.1674, 0.6671, 0.0563], ["Ga", 0.334, 0.0009, 0.0553], ["Ga", 0.1683, 0.1678, 0.0566], ["Ga", 0.3341, 0.4991, 0.0561], ["Ga", 0.5012, 0.8333, 0.056], ["Ga", 0.5002, 0.3328, 0.0561], ["Ga", 0.6667, 0.6671, 0.0561], ["Ga", 0.8333, 0.0, 0.0568], ["Ga", 0.666, 0.1656, 0.0566], ["Ga", 0.8344, 0.5004, 0.0566], ["Ga", 0.0011, 0.8317, 0.0569], ["Ga", 0.0011, 0.3344, 0.0564], ["N", 0.0, 0.5, 0.0704], ["N", 0.1667, 0.8333, 0.0704], ["N", 0.0, 0.0, 0.0704], ["N", 0.1667, 0.3333, 0.0704], ["N", 0.3333, 0.6667, 0.0704], ["N", 0.3333, 0.1667, 0.0704], ["N", 0.5, 0.5, 0.0704], ["N", 0.6667, 0.8333, 0.0704], ["N", 0.5, 0.0, 0.0704], ["N", 0.6667, 0.3333, 0.0704], ["N", 0.8333, 0.6667, 0.0704], ["N", 0.8333, 0.1667, 0.0704], ["Ga", 0.0, 0.5, 0.113], ["Ga", 0.1667, 0.8333, 0.113], ["Ga", 0.0, 0.0, 0.113], ["Ga", 0.1667, 0.3333, 0.113], ["Ga", 0.3333, 0.6667, 0.113], ["Ga", 0.3333, 0.1667, 0.113], ["Ga", 0.5, 0.5, 0.113], ["Ga", 0.6667, 0.8333, 0.113], ["Ga", 0.5, 0.0, 0.113], ["Ga", 0.6667, 0.3333, 0.113], ["Ga", 0.8333, 0.6667, 0.113], ["Ga", 0.8333, 0.1667, 0.113], ["N", 0.1667, 0.6667, 0.127], ["N", 0.3333, 1.0, 0.127], ["N", 0.1667, 0.1667, 0.127], ["N", 0.3333, 0.5, 0.127], ["N", 0.5, 0.8333, 0.127], ["N", 0.5, 0.3333, 0.127], ["N", 0.6667, 0.6667, 0.127], ["N", 0.8333, 1.0, 0.127], ["N", 0.6667, 0.1667, 0.127], ["N", 0.8333, 0.5, 0.127], ["N", 0.0, 0.8333, 0.127], ["N", 1.0, 0.3333, 0.127], ["Ga", 0.1667, 0.6667, 0.1695], ["Ga", 0.3333, 1.0, 0.1695], ["Ga", 0.1667, 0.1667, 0.1695], ["Ga", 0.3333, 0.5, 0.1695], ["Ga", 0.5, 0.8333, 0.1695], ["Ga", 0.5, 0.3333, 0.1695], ["Ga", 0.6667, 0.6667, 0.1695], ["Ga", 0.8333, 1.0, 0.1695], ["Ga", 0.6667, 0.1667, 0.1695], ["Ga", 0.8333, 0.5, 0.1695], ["Ga", 0.0, 0.8333, 0.1695], ["Ga", 1.0, 0.3333, 0.1695], ["N", 0.0, 0.5, 0.1835], ["N", 0.1667, 0.8333, 0.1835], ["N", 0.0, 0.0, 0.1835], ["N", 0.1667, 0.3333, 0.1835], ["N", 0.3333, 0.6667, 0.1835], ["N", 0.3333, 0.1667, 0.1835], ["N", 0.5, 0.5, 0.1835], ["N", 0.6667, 0.8333, 0.1835], ["N", 0.5, 0.0, 0.1835], ["N", 0.6667, 0.3333, 0.1835], ["N", 0.8333, 0.6667, 0.1835], ["N", 0.8333, 0.1667, 0.1835], ["Ga", 0.0, 0.5, 0.2261], ["Ga", 0.1667, 0.8333, 0.2261], ["Ga", 0.0, 0.0, 0.2261], ["Ga", 0.1667, 0.3333, 0.2261], ["Ga", 0.3333, 0.6667, 0.2261], ["Ga", 0.3333, 0.1667, 0.2261], ["Ga", 0.5, 0.5, 0.2261], ["Ga", 0.6667, 0.8333, 0.2261], ["Ga", 0.5, 0.0, 0.2261], ["Ga", 0.6667, 0.3333, 0.2261], ["Ga", 0.8333, 0.6667, 0.2261], ["Ga", 0.8333, 0.1667, 0.2261], ["N", 0.1667, 0.6667, 0.24], ["N", 0.3333, 1.0, 0.24], ["N", 0.1667, 0.1667, 0.24], ["N", 0.3333, 0.5, 0.24], ["N", 0.5, 0.8333, 0.24], ["N", 0.5, 0.3333, 0.24], ["N", 0.6667, 0.6667, 0.24], ["N", 0.8333, 1.0, 0.24], ["N", 0.6667, 0.1667, 0.24], ["N", 0.8333, 0.5, 0.24], ["N", 0.0, 0.8333, 0.24], ["N", 1.0, 0.3333, 0.24], ["H", 0.3333, 1.0, 0.2622], ["H", 0.1667, 0.1667, 0.2622], ["H", 0.3333, 0.5, 0.2622], ["H", 0.5, 0.8333, 0.2622], ["H", 0.6667, 0.6667, 0.2622], ["H", 0.6667, 0.1667, 0.2622], ["H", 0.8333, 0.5, 0.2622], ["H", 0.0, 0.8333, 0.2622], ["H", 1.0, 0.3333, 0.2622], ["Sc", 0.6283, 0.1414, 0.6731], ["O", 0.9878, 0.7736, 0.9127], ["Ga", 0.8286, 0.7205, 0.7168], ["O", 0.4426, 0.6397, 0.6968], ["Ga", 0.1687, 0.3354, 0.7344], ["Ga", 0.9642, 0.3385, 0.6784], ["O", 0.5041, 0.971, 0.6459], ["O", 0.8217, 0.1755, 0.6497], ["O", 0.8369, 0.4709, 0.9161], ["O", 0.4723, 0.4924, 0.6519], ["O", 0.7223, 0.3891, 0.8134], ["O", 0.2338, 0.2208, 0.9076], ["O", 0.8506, 0.6577, 0.6498], ["Ga", 0.4065, 0.1792, 0.8609], ["O", 0.7949, 0.8571, 0.7016], ["O", 0.2, 0.2147, 0.709], ["Ga", 0.9936, 0.3051, 0.8753], ["O", 0.4746, 0.6526, 0.8624], ["O", 0.0795, 0.6864, 0.8497], ["Ga", 0.405, 0.3561, 0.9309], ["O", 0.4459, 0.9911, 0.7747], ["Ga", 0.3468, 0.4663, 0.8538], ["O", 0.8874, 0.6562, 0.8024], ["Ga", 0.7972, 0.0721, 0.7237], ["O", 0.6688, 0.5837, 0.6962], ["Ga", 0.0011, 0.8383, 0.7915], ["O", 0.2783, 0.1542, 0.6537], ["O", 0.9972, 0.4953, 0.6538], ["Sc", 0.1999, 0.4905, 0.9306], ["O", 0.0059, 0.3496, 0.9137], ["O", 0.8264, 0.1799, 0.9614], ["O", 0.5101, 0.967, 0.9583], ["Sc", 0.1941, 0.5904, 0.8352], ["O", 0.3387, 0.6481, 0.9608], ["O", 0.5634, 0.9895, 0.8473], ["O", 0.7843, 0.5565, 0.862], ["O", 0.729, 0.1066, 0.9079], ["O", 0.0108, 0.1506, 0.8604], ["O", 0.5343, 0.4884, 0.9601], ["O", 0.1411, 0.469, 0.7525], ["O", 0.7988, 0.3152, 0.6978], ["O", 0.8971, 0.9245, 0.8018], ["O", 0.3081, 0.4931, 0.8148], ["Ga", 0.3677, 0.8083, 0.7804], ["Ga", 0.8561, 0.7232, 0.8832], ["O", 0.7255, 0.8761, 0.9584], ["O", 0.4211, 0.6972, 0.7609], ["Ga", 0.1443, 0.8112, 0.7264], ["O", 0.3809, 0.5026, 0.913], ["O", 0.6799, 0.8334, 0.6502], ["Ga", 0.1281, 0.8688, 0.8488], ["O", 0.3624, 0.4299, 0.7489], ["Ga", 0.0918, 0.0724, 0.8854], ["Ga", 0.535, 0.6717, 0.9021], ["Ga", 0.3458, 0.8487, 0.6691], ["O", 0.7209, 0.7175, 0.9082], ["Ga", 0.5753, 0.4256, 0.6739], ["Ga", 0.061, 0.6812, 0.9335], ["O", 0.1987, 0.8183, 0.9588], ["Ga", 0.0508, 0.5448, 0.771], ["O", 0.3262, 0.6721, 0.6493], ["Ga", 0.6902, 0.014, 0.943], ["O", 0.4478, 0.1761, 0.8198], ["O", 0.6732, 0.0056, 0.6943], ["O", 0.2367, 0.0325, 0.8698], ["O", 0.8264, 0.2154, 0.7506], ["Ga", 0.0006, 0.6638, 0.6667], ["Ga", 0.1397, 0.0698, 0.7401], ["Ga", 0.4314, 0.558, 0.7841], ["Ga", 0.5395, 0.8052, 0.8353], ["O", 0.9507, 0.1663, 0.6953], ["O", 0.9697, 0.0173, 0.9158], ["Ga", 0.8774, 0.9981, 0.8383], ["O", 0.828, 0.1218, 0.8147], ["O", 0.1673, 0.342, 0.6499], ["Ga", 0.3363, 0.1174, 0.6895], ["Ga", 0.4525, 0.3279, 0.7424], ["O", 0.1705, 0.8141, 0.6514], ["Ga", 0.3118, 0.5158, 0.6684], ["O", 0.3144, 0.1576, 0.7603], ["O", 0.1852, 0.9818, 0.7097], ["O", 0.1739, 0.9322, 0.8097], ["O", 0.4328, 0.3599, 0.8522], ["O", 0.8879, 0.5106, 0.7542], ["Sc", 0.2961, 0.6272, 0.7258], ["Ga", 0.7761, 0.341, 0.7363], ["Ga", 0.344, 0.0604, 0.7899], ["O", 0.2109, 0.6765, 0.9147], ["Ga", 0.8934, 0.1304, 0.7782], ["O", 0.7723, 0.9677, 0.7566], ["O", 0.5894, 0.233, 0.868], ["Ga", 0.6991, 0.4966, 0.9435], ["O", 0.4707, 0.2955, 0.7026], ["O", 0.32, 0.201, 0.9583], ["O", 0.0173, 0.5141, 0.9586], ["O", 0.7095, 0.35, 0.962], ["O", 0.8357, 0.6732, 0.9602], ["O", 0.8622, 0.3393, 0.857], ["Ga", 0.8759, 0.8482, 0.9391], ["Ga", 0.7438, 0.527, 0.7758], ["Ga", 0.8158, 0.0032, 0.6689], ["O", 0.556, 0.4837, 0.7905], ["O", 0.1858, 0.7312, 0.7603], ["O", 0.518, 0.8296, 0.9103], ["O", 0.0404, 0.8808, 0.7529], ["O", 0.0259, 0.9812, 0.9649], ["O", 0.9759, 0.6941, 0.7058], ["Ga", 0.8986, 0.5373, 0.8325], ["O", 0.163, 0.4452, 0.6983], ["Ga", 0.3589, 0.8032, 0.9403], ["O", 0.3577, 0.7642, 0.8193], ["Ga", 0.6227, 0.72, 0.6835], ["Sc", 0.6977, 0.1962, 0.8332], ["Ga", 0.8673, 0.3456, 0.9401], ["Ga", 0.5479, 0.3741, 0.8204], ["Ga", 0.6325, 0.9691, 0.8828], ["O", 0.0264, 0.5008, 0.8093], ["O", 0.5728, 0.4002, 0.9117], ["O", 0.1772, 0.4481, 0.8654], ["O", 0.4366, 0.0303, 0.6906], ["Ga", 0.7341, 0.8144, 0.7777], ["O", 0.9682, 0.883, 0.8589], ["O", 0.2548, 0.7577, 0.7038], ["Ga", 0.1266, 0.1779, 0.671], ["O", 0.6291, 0.3591, 0.7518], ["O", 0.5908, 0.7376, 0.803], ["O", 0.1581, 0.3203, 0.9592], ["Ga", 0.1298, 0.1461, 0.9435], ["O", 0.7539, 0.6854, 0.7548], ["O", 0.9828, 0.0296, 0.6507], ["O", 0.6212, 0.3143, 0.6513], ["O", 0.0571, 0.1709, 0.7575], ["Ga", 0.7064, 0.3964, 0.887], ["O", 0.7165, 0.8875, 0.8587]]}, "definitions": "The barrier for holes is the channel's valence edge less the insulator's, and that for electrons is the insulator's conduction edge less the channel's. By our own rule, the glass's valence edge passes over one filled level for every 20 anions, which in oxides usually puts it 0.2 to 0.7 eV under the highest, and with nitrogen can put it further. Its conduction edge passes over up to as many empty levels that are spread over fewer than ten atoms.", "run_times": ["r²SCAN and HSE06 on the channel's crystal (4 atoms): 11 s on 16 vCPUs (Intel Xeon).", "melt, quench and vibrations of the glass with PET-MAD, 6 runs (125 atoms): 2,678 to 3,683 s each on 4 vCPUs (AMD EPYC).", "r²SCAN relaxation of the glass in the DFT code, 6 runs (125 atoms): 161 to 437 s each on 16 vCPUs (AMD EPYC, Intel Xeon).", "levels of the glass in the DFT code, once with HSE06 and twice with dielectric-dependent PBE0, 6 runs (125 atoms): 468 to 979 s each on 16 vCPUs (AMD EPYC, Intel Xeon).", "melt and quench of the insulator on the channel with PET-MAD, 10 runs (302 atoms): 877 to 12,246 s each on 16 vCPUs (AMD EPYC, Intel Xeon).", "r²SCAN relaxation of the stack in the DFT code, 10 runs (392 atoms): 328 to 1,201 s each on 16 vCPUs (AMD EPYC, Intel Xeon)."]}